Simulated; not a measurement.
{"formula": "ZrNb3O6", "space_group": "R-3", "property": "Seebeck coefficient against doping and temperature", "of": {"carriers": "holes"}, "method": {"name": "Boltzmann equation at a constant relaxation time, on HSE06's bands with spin–orbit coupling, as our own script fitted them to its levels and r²SCAN's", "program": "The DFT code and BoltzTraP2 26.3.1"}, "notes": ["BoltzTraP2 interpolated the bands from 98 k-points that symmetry leaves distinct, and misses further points near the edges by about 1 meV.", "Each mass is that of one parabolic band with as many holes and the same conductivity or Seebeck coefficient.", "The values without an axis are for grains of all orientations side by side.", "While one sign of carrier conducts, the coefficient depends on how the relaxation time changes with energy, and not on its length. The second set of values has scattering in proportion to the density of states, which in doped crystals missed measurements by more, nearly always falling short, and sometimes had the wrong sign.", "The highest power factor is sought among the dopings of 10¹⁷ to 10²¹ per cm³ that give the coefficient the carriers' own sign, and leave the Fermi level within 0.5 eV of the gap.", "Doping only moves the Fermi level in the static crystal's bands, which is crude at 10²¹ per cm³. Phonon drag and polarons are left out, and whether the crystal can be so doped or so heated isn't calculated.", "The remaining notes are on the crystal's structure and ground state.", "The gap in r²SCAN is typically 20 to 30% too narrow, by our tests."], "caution": "Some of these results are doubtful; see the notes after them.", "structure": {"cell": {"a": 8.179, "c": 14.559}, "sites": [["Zr", "6c", 0, 0, 0.2232], ["Nb", "18f", 0.0217, 0.2094, 0.4224], ["O", "18f", 0.0219, 0.2042, 0.6722], ["O", "18f", 0.0799, 0.503, 0.8302]], "relaxed_in": "r²SCAN", "starting_structure": "a guess, made by putting other elements into another crystal's structure, and relaxing or resizing it with learned potentials"}, "values": {"net_doping_per_cm3": [1e+18, 1e+19, 1e+20, 1e+21], "seebeck_coefficient_microvolt_per_K": {"300 K": [624, 426, 233, 75], "600 K": [702, 504, 307, 119], "900 K": [740, 542, 344, 148]}, "seebeck_coefficient_with_scattering_by_density_of_states_microvolt_per_K": {"300 K": [577, 379, 188, 28], "600 K": [651, 453, 256, 69], "900 K": [693, 495, 297, 102]}, "seebeck_coefficient_by_axis_microvolt_per_K": {"a": {"300 K": [623, 425, 232, 79], "600 K": [705, 507, 310, 123], "900 K": [742, 543, 345, 149]}, "c": {"300 K": [630, 432, 235, 48], "600 K": [687, 488, 290, 94], "900 K": [729, 530, 332, 141]}}, "conductivity_over_relaxation_time_1e18_per_ohm_m_s": {"300 K": [0.011, 0.11, 1.1, 9.6], "600 K": [0.0093, 0.093, 0.91, 7.7], "900 K": [0.0071, 0.071, 0.7, 5.9]}, "conductivity_over_relaxation_time_by_axis_1e18_per_ohm_m_s": {"a": {"300 K": [0.014, 0.14, 1.4, 12], "600 K": [0.012, 0.12, 1.2, 10], "900 K": [0.0094, 0.093, 0.92, 7.9]}, "c": {"300 K": [0.0047, 0.047, 0.48, 3.9], "600 K": [0.0038, 0.038, 0.37, 2.8], "900 K": [0.0027, 0.027, 0.27, 2.1]}}, "undoped_seebeck_coefficient_microvolt_per_K": {"900 K": 266}, "undoped_seebeck_coefficient_with_scattering_by_density_of_states_microvolt_per_K": {"900 K": 623}, "undoped_seebeck_coefficient_by_axis_microvolt_per_K": {"a": {"900 K": 392}, "c": {"900 K": -260}}, "undoped_conductivity_over_relaxation_time_1e18_per_ohm_m_s": {"900 K": 5.4e-05}, "undoped_conductivity_over_relaxation_time_by_axis_1e18_per_ohm_m_s": {"a": {"900 K": 6.6e-05}, "c": {"900 K": 3.1e-05}}, "undoped_carriers_of_each_sign_per_cm3": {"900 K": 4600000000000000.0}, "fermi_level_below_the_valence_band_top_eV": {"300 K": [-0.13, -0.07, 0.0, 0.12], "600 K": [-0.31, -0.19, -0.06, 0.09], "900 K": [-0.52, -0.34, -0.16, 0.05]}, "conductivity_mass_in_electron_masses": {"300 K": [2.6, 2.6, 2.6, 2.9], "600 K": [3.0, 3.0, 3.1, 3.7], "900 K": [3.9, 4.0, 4.0, 4.7]}, "seebeck_mass_in_electron_masses": {"300 K": [2.8, 2.8, 2.7, 2.6], "600 K": [2.5, 2.5, 2.5, 2.2], "900 K": [2.3, 2.2, 2.2, 2.0]}, "highest_power_factor_over_relaxation_time_1e10_W_per_m_K2_s": {"300 K": 7.1, "600 K": 13, "900 K": 14}, "doping_at_that_power_factor_per_cm3": {"300 K": 3e+20, "600 K": 5e+20, "900 K": 6e+20}, "seebeck_coefficient_at_that_power_factor_microvolt_per_K": {"300 K": 148, "600 K": 177, "900 K": 190}, "gap_of_these_bands_eV": 1.93}, "ground_state": {"method": "r²SCAN", "program": "dft", "energy_above_hull_meV_per_atom": 0, "magnetic_order": "none"}, "notes_on_the_results": {"notes": ["The bands are r²SCAN's, corrected by a fit to HSE06's own levels at 36 k-points. Near the edges the fit misses a point that is left out of it by about 6 meV, on average.", "The bands have a gap of 1.93 eV, against a gap of 1.22 eV in r²SCAN with spin–orbit coupling.", "Within 0.3 eV of their top, the valence bands have maxima at Γ (one valley).", "The undoped values hang on the gap, and the coefficient above all on the assumption that electrons and holes have the same relaxation time. At 900 K they hold only for a perfect crystal, since a real one's defects can outnumber so few carriers. At 900 K the coefficient can be tens of μV/K off, since the sums count no state over 18 kT from the Fermi level. At 300 and 600 K the gap is too wide for the sums to give them."], "on_the_method": {"known_error": "In our only tests with gaps over 1 eV in r²SCAN, on three oxides and TiCoSb, whose gaps reach 2.2 eV, it fell short of all 14 measured coefficients, typically by a third."}}, "run_times": {"this_property": ["r²SCAN+SOC single point with band energies, 4 runs (20 atoms, 50 k-points): from 15 s (bands at 6 k-points) to 41 s (bands at 77 k-points) on 16 vCPUs (AMD EPYC), summing to 1.7 min.", "Gaussian-process model of a hybrid's correction to the bands, 3 runs: 1 s each on 4 vCPUs (AMD EPYC), summing to 3 s.", "HSE06+SOC single point with band energies, 5 runs (20 atoms, 3×3×3 k-mesh, bands at 6 k-points, light settings): 1.8 to 2.3 min each on 32 vCPUs (AMD EPYC), summing to 9.8 min.", "BoltzTraP2, band interpolation and Boltzmann transport (20 atoms, 12 bands, 98 irreducible k-points): 4 s on 4 vCPUs (AMD EPYC).", "BoltzTraP2, band interpolation and search for valleys (20 atoms, 12 bands, 98 irreducible k-points): 2 s on 4 vCPUs (AMD EPYC).", "Together these used 5.7 vCPU-hours."]}}